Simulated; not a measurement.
{"film": "amorphous In–Zn oxide (In:Zn = 5:1)", "defect": "an oxygen vacancy", "method": "Plane-wave PAW DFT in VASP 6.6.1, with the potentials In_d, Ga_d_GW, Zn, O and H, at 450 eV, in a periodic amorphous cell of about 72 metal atoms, made self-consistent at the one k-point (¼, ¼, ¼). Each run begins with a rough one in PBEsol, which in a charged cell gives a BRMIX warning, as it starts from neutral atoms. Every run is a single point at a structure that r²SCAN relaxed in our DFT code, in a cell that a learned potential had quenched. A defect's structure is a minimum from a search about one site. It needn't be the lowest there, nor its charge the stable one. The cell has one defect for about 100 O, and a uniform background cancels any charge. Its O are matched to the perfect film's by the least movement, which also names any vacant site, and a distance from the defect is from the nearest of that site and its H. r²SCAN and LAK are meta-GGAs, and HSE06 is a screened hybrid. A shift is a core electron's binding energy, as XPS sees it, less its element's mean in the perfect cell. An initial-state shift has no hole, and is that of the depth of r²SCAN's 1s level, for the metals too. A shift with the hole comes from the cost in total energy of taking an electron from one atom's O 1s, In 3d, Ga 2p or Zn 2p shell and out of the cell, while the valence electrons relax, without spin, and the atoms and the other core electrons are held. That cost less the 1s level's depth is set against its mean over eight O, or two atoms of that metal, drawn at random from the perfect cell, and the difference is added to the initial-state shift. A defect's cell is aligned with the perfect one on the levels of the half of the atoms that lie furthest from the defect. The atoms described are any hydroxyl's O, the nearest metal to any H on metal and, where electrons are trapped, the nearby metal or pair of metals whose spheres gain most s electrons in r²SCAN. Beside an H, those must also match the metals that hold the electrons in our DFT code. If that leaves no O or no metal, the most changed one is added, which is that within 4 Å whose 1s level the defect moves most, up or down. In, Ga and Zn count as bonded to O within 2.65, 2.35 and 2.5 Å, and to H within 2.45, 2.2 and 2.25, and H to O within 1.3.", "film's_making": "The film is modelled by 7 cubic, periodic and stoichiometric cells of 174 atoms, with no surface and no hydrogen of their own. A learned potential cooled each from a melt, at 30 K/ps from 1,900 to 700 K, at no pressure. Most compositions were cooled more slowly, but those like this one then tend to crystallise. 1 more of this film's cells was dropped for beginning to crystallise. r²SCAN relaxed the cells to zero pressure, though a cube keeps a shear stress of about 1 GPa, and aged them: it put a vacancy (neutral, and +2) or a proton at each O, or a hydride beside each metal atom, relaxed, undid that and relaxed again, and kept any form that was over 0.04 eV lower with no O–O or metal–metal bond. A wider search can still find lower ones. A sputtered or ALD film isn't made so, and its structure may differ.", "known_errors": "An initial-state shift can have the wrong sign beside a defect: in our first 450 or so defects, r²SCAN's hole added 0.4 to 1.0 eV at a hydroxyl, and took 0.3 to 1.0 eV from a metal with trapped electrons, 0.2 ± 0.1 from a hydride's metal and 0.1 ± 0.2 from an O beside a vacancy. Beside a charged defect that was alone, with no free carriers, the shifts would be roughly 0.2 eV higher for each positive charge and lower for each negative one, which can be 100% of them, and that isn't added. The few drawn atoms leave the zero of the shifts with a hole unsure by about 0.04 eV, or 8% of a shift of 0.5 eV. In five defects' cells, a cutoff of 600 eV or four k-points moved r²SCAN's shifts by at most 0.01 eV, or 2% of their mean size. Between gases, such shifts were within about 5% of those of PySCF with all electrons, though each metal had only two or three gases. No larger cell was tried, and no second code has repeated a film.", "lab_check": "Against hydroxyls' measured O 1s shifts in eight crystalline hydroxides and oxyhydroxides, r²SCAN's were 14% (0.16 eV) off on average, mostly too small, which passes our bar of 25%. LAK's and HSE06's were 12% off. In amorphous InGaZnO₄, ZnGa₂O₄ and ZnAl₂O₄, seven separations of O 1s from a metal's line, less the same in that metal's own oxide, were 92% (0.23 eV) off in r²SCAN, which misses that bar, though the sources themselves scatter by 0.1 to 0.3 eV. The shifts of metal–metal bonds in GaSe and InSe had the right sign and were 33% too small, but are too few for a test. No shift at a vacancy or a hydride was checked.", "series": "XPS shifts: oxygen vacancies in amorphous In–Zn oxide (In:Zn = 5:1)", "cell": {"name": "cell 4, site 76", "atoms_with_no_defect": "In60 Zn12 O102", "side_Å": 13.25, "film's_density_g/cm³": 6.63}, "charge": "+2", "metals_about_the_vacant_site_in_the_perfect_film": "In3", "atoms_within_4_Å_of_the_defect_or_described_below,_by_their_numbers_in_this_cell,_xyz_in_Å": "the vacant site: 0.00 0.00 0.00; In 8: 1.95 -1.03 -0.08; In 7: -0.02 1.58 1.86; O 141: 1.43 1.97 0.46; O 90: -1.38 -0.05 2.28; In 35: -2.04 -1.00 -1.44; O 142: -1.30 -2.43 -0.08; O 170: 1.02 -2.38 1.21; Zn 64: -0.80 -1.91 1.98; O 88: -1.66 0.91 -2.18; O 73: 0.00 -1.19 -2.75; O 163: -1.79 2.34 0.76; O 81: 2.53 -0.03 -1.83; O 80: 1.71 0.54 2.75; In 21: -1.49 2.80 -1.27; O 99: -3.46 -0.83 0.29; O 172: 0.46 2.99 -2.04; O 166: 2.10 -2.75 -1.31; In 46: -3.35 0.96 1.50; O 104: 3.70 -0.46 0.89; In 32: 0.34 -3.84 -0.27; In 28: 3.21 1.58 1.54; Zn 68: 1.41 3.68 -0.41", "atoms": [{"line": "O 1s of atom 141", "is": "the most changed O within 4 Å", "neighbours_(and_how_many_O_each_metal_has)": "Zn at 1.92 Å (4 O), In at 2.05 Å (5 O), In at 2.12 Å (5 O)", "from_the_defect_Å": 2.47, "in_the_perfect_film": "Zn at 1.85 Å (4 O), In at 2.04 Å (5 O), In at 2.04 Å (6 O)", "moved_from_there_Å": 0.59, "initial-state_shift_in_r²SCAN_eV": 0.36, "of_which_the_change_from_the_perfect_film_eV": 1.04, "shift_with_the_hole_eV": {"r²SCAN": 0.35, "LAK": 0.36, "HSE06": 0.36}}, {"line": "In 3d of atom 8", "is": "the most changed metal within 4 Å", "neighbours": "O at 2.07, 2.09, 2.09 and 2.12 Å; nearest metal In at 3.21 Å", "from_the_defect_Å": 2.21, "in_the_perfect_film": "O at 2.04, 2.11, 2.15, 2.16 and 2.29 Å; nearest metal Zn at 3.12 Å", "moved_from_there_Å": 0.23, "initial-state_shift_in_r²SCAN_eV": 0.93, "of_which_the_change_from_the_perfect_film_eV": 0.87, "shift_with_the_hole_eV": {"r²SCAN": 0.74, "LAK": 0.74, "HSE06": 0.9}}], "other_atoms_within_4_Å": {"columns": "the atom (and its neighbours), its distance from the defect in Å, its initial-state shift in r²SCAN, and the change in that from the perfect film, in eV", "rows": ["In 7 (5 O, was 6 O) 2.44 0.22 0.78", "O 90 (In3Zn) 2.66 0.41 0.37", "In 35 (6 O) 2.70 0.50 0.54", "O 142 (In3Zn) 2.76 0.09 0.31", "O 170 (In2Zn2) 2.86 0.48 0.66", "Zn 64 (5 O) 2.87 0.11 0.15", "O 88 (In4) 2.89 0.42 -0.06", "O 73 (In4) 2.99 0.26 -0.03", "O 163 (In4) 3.04 0.66 0.20", "O 81 (In3, was In3Zn) 3.12 0.43 0.08", "O 80 (In3) 3.29 -0.40 0.25", "In 21 (5 O) 3.41 0.33 0.06", "O 99 (In4) 3.57 0.21 0.10", "O 172 (In3Zn, was In2Zn) 3.65 0.36 0.07", "O 166 (In4) 3.70 0.23 0.09", "In 46 (5 O) 3.80 0.48 0.11", "O 104 (In3Zn) 3.83 0.80 0.21", "In 32 (6 O) 3.86 -0.02 0.36", "In 28 (5 O) 3.90 0.04 0.35", "Zn 68 (4 O) 3.96 -0.02 0.43"]}, "initial-state_shifts_in_r²SCAN_of_the_cell's_101_O": {"mean_change_from_the_perfect_film_of_the_13_within_4_Å_eV": 0.25, "greatest_eV": {"here": 0.82, "at_the_same_sites_in_the_perfect_film": 0.88}, "number_over_+0.8_eV": {"here": 1, "at_the_same_sites_in_the_perfect_film": 1}}, "rough_addition_to_the_shifts_beside_the_defect_if_it_were_alone,_with_no_background_or_free_carriers,_as_a_point_charge_in_the_film's_calculated_static_permittivity_eV": 0.33, "mean_seconds_for_one_hole_on_16_vCPUs,_with_the_last_two_starting_from_r²SCAN's_orbitals": {"the start in PBEsol": 245, "r²SCAN": 360, "LAK": 568, "HSE06": 2464}, "run_times": ["r²SCAN ground state, with core levels and field gradients, in VASP, 2 runs (173 to 174 atoms): 573 to 692 s each on 16 vCPUs (AMD EPYC, Intel Xeon).", "single points with a core hole in r²SCAN, then LAK, then HSE06, in VASP, 2 runs (173 atoms): 3,483 to 3,792 s each on 16 vCPUs (AMD EPYC).", "LAK ground state, with core levels and field gradients, in VASP (173 atoms): 512 s on 16 vCPUs (AMD EPYC).", "HSE06 ground state, with core levels and field gradients, in VASP (173 atoms): 2,540 s on 16 vCPUs (Intel Xeon)."]}